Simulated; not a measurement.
{"formula": "LaAlS3", "space_group": "P2_1/c", "property": "Bader charges", "method": {"name": "r²SCAN, with Bader's analysis of the density", "program": "our DFT code", "known_error": "In our tests on over 100 crystals, our DFT code's and VASP's mean charges of an element differed by 0.01 e in the median, and by about 0.3 e at most, in perchlorates, where our DFT code's match a calculation with all the electrons."}, "notes": ["Sites are numbered by element in the order of the structure's list, and are given only where an element's atoms differ by 0.05 e or more.", "A Bader charge is not an oxidation state: in a salt it's usually smaller, and in an alloy it also counts how the atoms share the space.", "Our own script averages the atoms' charges, and gives any maximum of the density on a bond between two like atoms of a non-metal or metalloid to those atoms.", "The remaining notes are on the crystal's structure and ground state.", "The gap in r²SCAN is typically 20 to 30% too narrow, by our tests."], "caution": "The crystal's structure or ground state is in some doubt; see the notes after the results.", "values": {"mean_charges_e": {"La": 1.93, "Al": 2.35, "S": -1.43}, "charges_of_unlike_sites_e": {"S1": -1.33, "S2": -1.48, "S3": -1.47}, "mean_basin_volumes_Å3": {"La": 20.6, "Al": 5.3, "S": 30.5}}, "structure": {"cell": {"a": 8.88, "b": 7.291, "c": 8.169, "beta": 116.09}, "sites": [["La", "4e", 0.1252, 0.223, 0.0587], ["Al", "4e", 0.32, 0.6277, 0.9145], ["S", "4e", 0.0242, 0.5211, 0.7867], ["S", "4e", 0.253, 0.6887, 0.6104], ["S", "4e", 0.3877, 0.1841, 0.4522]], "relaxed_in": "r²SCAN", "starting_structure": "a calculated one from the Alexandria database"}, "ground_state": {"method": "r²SCAN", "program": "our DFT code", "energy_above_hull_meV_per_atom": 92, "magnetic_order": "none"}, "notes_on_the_results": {"notes": ["The remaining notes are on the crystal's structure and ground state.", "Another structure of this formula, one built by analogy with a form of LaGaS₃, in space group Pna2_1, lies 91 meV per atom below the crystal."]}, "run_times": {"this_property": ["Our DFT code, r²SCAN single point with Bader charges (20 atoms, 100 k-points): 18 s on 16 vCPUs (AMD EPYC)."]}}